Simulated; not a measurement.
{"formula": "Ti5NiPd4", "space_group": "P4/mmm", "property": "a calculation that gave no result", "of": {"calculation": "magnetocrystalline anisotropy", "settings": {"functional": "r2SCAN", "self-consistent": false}}, "method": {"name": "magnetocrystalline anisotropy, for the crystal as relaxed in r²SCAN", "program": "dft"}, "notes": ["The remaining notes are on the crystal's structure and ground state.", "r²SCAN can give a metal moments that are too large, or that the real one lacks, and can choose the wrong order."], "caution": "The crystal's structure or ground state is in some doubt; see the notes after the results.", "structure": {"cell": {"a": 2.828, "c": 18.769}, "sites": [["Ti", "1a", 0, 0, 0], ["Ti", "2g", 0, 0, 0.2054], ["Ti", "2g", 0, 0, 0.4111], ["Ni", "1d", 0.5, 0.5, 0.5], ["Pd", "2h", 0.5, 0.5, 0.1029], ["Pd", "2h", 0.5, 0.5, 0.3081]], "relaxed_in": "r²SCAN", "starting_structure": "a calculated one from the Alexandria database"}, "ground_state": {"method": "r²SCAN", "program": "dft", "energy_above_hull_meV_per_atom": 26, "magnetic_order": "ferrimagnetic", "kind_of_order_is_decided_in_this_method": false}, "notes_on_the_results": {"notes": ["The anisotropy is not settled, since the spins' response to spin–orbit coupling could not be solved.", "The remaining notes are on the crystal's structure and ground state.", "The magnetic order is undecided, since the lowest states are too close to rank with confidence."]}, "run_times": {"this_calculation": ["r²SCAN single point with force-theorem magnetic anisotropy, stopped by an error (10 atoms, 242 k-points, spin-polarised): 38 s on 16 vCPUs (AMD EPYC)."]}}